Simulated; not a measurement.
{"formula": "C5H4O4", "space_group": "Cmcm", "property": "band gap", "method": {"name": "HSE06, without phonons or spin–orbit coupling, but for the values that name the coupling", "program": "dft", "known_error": "In our tests on crystals of molecules or rare-gas atoms, HSE06's gap was 2 to 4.6 eV narrower than our G₀W₀'s and 3.8 narrower than one measured band gap, though 0.3 above one edge of absorption."}, "notes": ["Coordinates of k are in the reciprocal axes of the conventional cell."], "values": {"band_gap_eV": 6.2, "gap_type": "direct", "valence_top_at": "zone-boundary point k = (1, 0, 0)", "conduction_bottom_at": "zone-boundary point k = (1, 0, 0)", "least_direct_gap_eV": 6.2, "band_gap_with_spin_orbit_eV": 6.2}, "structure": {"cell": {"a": 9.674, "b": 8.931, "c": 5.89}, "sites": [["C", "4c", 0, 0.1846, 0.25], ["C", "8f", 0, 0.3357, 0.126], ["C", "8g", 0.1209, 0.0881, 0.25], ["H", "16h", 0.0955, 0.3582, 0.0364], ["O", "8g", 0.076, 0.9405, 0.25], ["O", "8g", 0.2428, 0.1114, 0.25]], "relaxed_in": "r²SCAN+rVV10", "starting_structure": "a measured one from the Crystallography Open Database"}, "ground_state": {"method": "r²SCAN+rVV10", "program": "dft", "energy_above_hull_meV_per_atom": 450, "band_gap_eV": 4.54, "magnetic_order": "none"}, "notes_on_the_results": {"notes": ["Spin–orbit coupling doesn't change the gap in r²SCAN on this structure, and so is taken not to change HSE06's.", "The remaining notes are on the crystal's structure and ground state.", "Its volume ends 6% smaller than in the measured structure from which it began. The calculation leaves out thermal and zero-point expansion."]}, "run_times": {"this_property": ["HSE06 single point with band energies (26 atoms, 36 k-points, bands at 3 k-points): 52 s on 16 vCPUs (Intel Xeon).", "r²SCAN single point (26 atoms, 36 k-points): 8 s on 4 vCPUs (AMD EPYC).", "r²SCAN single point (26 atoms, 180 k-points): 7 s on 16 vCPUs (AMD EPYC).", "r²SCAN single point with band energies (26 atoms, 36 k-points, bands at 67 k-points): 6 s on 16 vCPUs (Intel Xeon).", "r²SCAN single point with band energies, 2 runs (26 atoms, 36 k-points): 10 s (bands at 14 k-points) and 13 s (bands at 18 k-points) on 4 vCPUs (Intel Xeon).", "r²SCAN+SOC single point with band energies (26 atoms, 36 k-points, with a search for the band edges): 2.4 min on 16 vCPUs (AMD EPYC).", "Together these used 58 vCPU-minutes.", "Of these, the runs added for a study of the band edges with spin–orbit coupling used 44 vCPU-minutes."]}}